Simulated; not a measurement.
{"formula": "La3InO6", "space_group": "Cmc2_1", "property": "lattice thermal conductivity", "of": {"temperature_K": 300}, "method": {"name": "the phonons' Boltzmann equation with three-phonon, four-phonon and isotope scattering, and wave-like tunnelling between branches, on forces from r²SCAN", "program": "The DFT code, phono3py 4.13 and FourPhonon 1.3, with our own scripts for the force constants", "known_error": "In our test of r²SCAN near 300 K on 44 crystals that are bonded in three dimensions, it lay typically 13% above single crystals' measured values and 50% above polycrystals', and one in ten was off by a factor of 2."}, "notes": ["The crystal is taken as perfectly ordered, and any mixing of its elements on one kind of site, as in a solid solution, would usually lower the conductivity, and greatly if their masses differ widely.", "The conductivity is a mean over directions, for the perfect lattice as it is at 0 K, whether or not that survives to this temperature.", "The force constants were fitted to the forces in 70 randomly displaced supercells, with Born charges found by perturbation theory with r²SCAN.", "The strongest bonds set the cubic forces' share, which says little of a loosely held atom.", "The carriers' medians are weighted by the heat that each mode carries, and that of the free path needn't be the product of the other two. These medians follow whichever modes still carry the heat, so more scattering can raise them.", "Branches are counted from the lowest at each wavevector.", "The phonons' mesh has 270 wavevectors, and a listed mode's share of the heat is that of all its equivalent wavevectors together. The modes nearest Γ also stand for the longer waves that the mesh misses, so their shares, and those of the lowest frequencies, depend on the mesh.", "Tunnelling between branches is in the conductivity, and is left out of the shares of the heat and of the medians.", "The grains' walls are taken to scatter every phonon. The values by axis within one grain have the bulk crystal's tunnelling.", "An element's sites are numbered in the order in which the structure lists them.", "Wavevectors q are in the reciprocal axes of the conventional cell.", "The remaining notes are on the crystal's structure and ground state.", "The gap in r²SCAN is typically 20 to 30% too narrow, by our tests."], "values": {"conductivity_W_per_m_K": 3.2, "conductivity_by_axis_W_per_m_K": {"a": 3.0, "b": 2.6, "c": 3.9}, "isotopically_pure_conductivity_W_per_m_K": 3.2, "conductivity_in_100_nm_grains_W_per_m_K": 2.2, "conductivity_by_axis_within_one_100_nm_grain_W_per_m_K": {"a": 2.1, "b": 1.9, "c": 2.7}, "frequency_below_which_heat_is_carried_in_100_nm_grains_cm-1": {"50%": 57, "90%": 167}, "percent_of_heat_by_the_lowest_three_branches_in_100_nm_grains": 62, "lattice_thermal_diffusivity_mm2_per_s": 1.5, "isochoric_heat_capacity_MJ_per_m3_K": 2.13, "heat_carriers": {"median_free_path_nm": 45, "median_speed_km_per_s": 2.5, "median_lifetime_ps": 14, "percent_of_heat_capacity_that_carries_half_the_heat": 0.52}, "frequency_below_which_heat_is_carried_cm-1": {"50%": 47, "90%": 127}, "percent_of_heat_by_frequency_cm-1": {"0 to 50": 59, "50 to 75": 18, "75 to 100": 7, "100 to 125": 6, "125 to 150": 3, "150 to 175": 2, "175 to 200": 1, "200 to 225": 1, "over 225": 4}, "percent_of_heat_by_branch": {"1": 20, "2": 31, "3": 22, "4": 5, "5": 2, "6": 1, "7 to 60": 19}, "modes_that_carry_the_most_heat": [{"branch": 3, "at": "q = (0, 0, 1/9)", "equivalent_wavevectors": 2, "frequency_cm-1": 38, "speed_km_per_s": 5.9, "lifetime_ps": 36, "percent_of_heat": 6.0}, {"branch": 2, "at": "q = (0, 1/3, 1/9)", "equivalent_wavevectors": 4, "frequency_cm-1": 35, "speed_km_per_s": 3.0, "lifetime_ps": 32, "percent_of_heat": 3.5}, {"branch": 3, "at": "q = (1/5, 0, 1/9)", "equivalent_wavevectors": 4, "frequency_cm-1": 50, "speed_km_per_s": 5.0, "lifetime_ps": 15, "percent_of_heat": 3.5}, {"branch": 3, "at": "q = (1/5, 0, 0)", "equivalent_wavevectors": 2, "frequency_cm-1": 38, "speed_km_per_s": 5.2, "lifetime_ps": 23, "percent_of_heat": 3.5}, {"branch": 2, "at": "q = (1/5, 0, 1/9)", "equivalent_wavevectors": 4, "frequency_cm-1": 29, "speed_km_per_s": 2.9, "lifetime_ps": 40, "percent_of_heat": 3.3}, {"branch": 2, "at": "q = (1/5, 1/3, 0)", "equivalent_wavevectors": 4, "frequency_cm-1": 33, "speed_km_per_s": 2.7, "lifetime_ps": 38, "percent_of_heat": 3.3}, {"branch": 3, "at": "q = (0, 1/3, 0)", "equivalent_wavevectors": 2, "frequency_cm-1": 49, "speed_km_per_s": 5.0, "lifetime_ps": 15, "percent_of_heat": 2.9}, {"branch": 3, "at": "q = (0, 1/3, 1/9)", "equivalent_wavevectors": 4, "frequency_cm-1": 57, "speed_km_per_s": 4.7, "lifetime_ps": 11, "percent_of_heat": 2.9}], "heat_capacity_weighted_anharmonic_linewidth_percent_of_frequency": 2.7, "cubic_forces_at_classical_thermal_displacements_percent_of_harmonic": 18, "four_phonon_percent_of_heat_carrying_phonons_scattering": 7, "tunnelling_percent_of_conductivity": 12}, "structure": {"cell": {"a": 9.466, "b": 11.902, "c": 5.842}, "sites": [["La", "4a", 0, 0.1034, 0], ["La", "8b", 0.1958, 0.3934, 0.0432], ["In", "4a", 0, 0.314, 0.5678], ["O", "4a", 0, 0.2823, 0.2256], ["O", "4a", 0, 0.4681, 0.734], ["O", "8b", 0.1594, 0.0135, 0.2732], ["O", "8b", 0.1595, 0.2365, 0.7569]], "relaxed_in": "r²SCAN", "starting_structure": "a calculated one from the Alexandria database"}, "ground_state": {"method": "r²SCAN", "program": "dft", "energy_above_hull_meV_per_atom": 29, "magnetic_order": "none"}, "notes_on_the_results": {"notes": ["The conductivity would be 6% higher without four-phonon scattering, and unchanged in the relaxation-time approximation.", "Our own correction for the longest sound waves, which phono3py's mesh samples poorly, gives 15% of the conductivity.", "Tunnelling isn't calculated again for the mean values without four-phonon scattering, with one isotope of each element and in grains, but is held at 0.39 W/(m K).", "By the fitted force constants, the lowest optical mode at Γ is 57 cm⁻¹, with 56% of its kinetic energy on La (46% on La2) and 38% on In; and the lowest mode of the waves that double the cell, at q = (1/2, 1/2, 0), is 51 cm⁻¹, with 68% of its kinetic energy on La (41% on La2 and 27% on La1), 21% on In and 11% on O.", "A separate calculation of its harmonic spectrum, by frozen waves, found no imaginary mode at its own wavevectors."]}, "run_times": {"this_property": ["Drawing of randomly displaced supercells: 2 s on 4 vCPUs (AMD EPYC).", "r²SCAN single point, 64 runs: from 9 s (80 atoms, 4 k-points) to 47 s (100 atoms, 2×2×2 k-mesh) on 16 vCPUs, summing to 20 min.", "r²SCAN single point, 10 runs: from 18 s (60 atoms, 3 k-points) to 26 s (60 atoms, 4 k-points) on 4 vCPUs (AMD EPYC), summing to 3.7 min.", "r²SCAN DFPT permittivity and Born charges with their ground state (20 atoms, 32 k-points, further k-points of its own for the field's response): 21 s on 16 vCPUs (AMD EPYC).", "phono3py and FourPhonon, phonon Boltzmann transport with three-phonon scattering and randomly sampled four-phonon processes, after a fit of force constants to given forces (20 atoms, 270 three-phonon q-points): 5.4 min on 16 vCPUs (Intel Xeon).", "Together these used 7.1 vCPU-hours."]}}